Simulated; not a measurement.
{"property": "hyperfine couplings of a paramagnetic defect, as ESR and ENDOR would see them", "host": "rutile TiO₂", "formula": "TiO2", "defect": "Al on a site of Ti next to a vacancy of O", "symbol": "Al_Ti–v_O", "charge": 2, "spin_S": "1/2", "method": "Every coupling is calculated by DFT, and not measured, in the plane-wave PAW program VASP 6.6.1 (a patched build), with the tensors as in Szász, Hornos, Marsman and Gali (Phys. Rev. B 88, 075202). Each is under its method's name: the screened hybrid HSE06; DD-PBE0, an unscreened hybrid with a share of 1/ε∞ = 0.143 of exact exchange (with ε∞ from r²SCAN in our DFT code); the meta-GGA r²SCAN; or the GGA PBEsol. With less exact exchange a trapped carrier tends to spread further. The cell has 144 sites, on r²SCAN's lattice from our DFT code, with the Γ point alone, a cutoff of 400 eV and the PAW files Al_GW, O and Ti_sv. The starting structure and the spin came from an earlier search over sites, shapes and spins, in r²SCAN and HSE06 in our DFT code. HSE06 relaxed it at that spin, aiming at forces under 0.05 eV/Å. Each method was then made self-consistent at that one structure and spin, from HSE06's orbitals. The contact term includes VASP's perturbative term for the core's polarisation at O and Ti, which VASP finds with a GGA's potential in every method. It leaves out the frozen core's polarisation at Al. The calculation is scalar-relativistic, with no spin–orbit coupling, and so has no g shift and no orbital term. It has no vibrations either. Nuclear spins, moments and abundances are from EasySpin's table, after Stone (IAEA INDC(NDS)-0658 and 0650).", "lab_check": "For nuclei other than transition-metal guests' own, the method passed its check against 73 measured couplings of 45 centres: HSE06's median error in a coupling's size was 7%, with 65 within 30%. DD-PBE0's was 7%, r²SCAN's 10% and PBEsol's 19%. HSE06's median error in 16 measured quadrupole couplings' sizes was 8%, and 58 of 71 centres had the point group of their source's model. Signs weren't checked, and many of the measured values were read from abstracts or from others' tables. Another 8 measured centres have no finished calculation.", "known_error": "In tests in HSE06 on a few centres, the largest coupling of the atom with the most spin changed by up to 7% in a cell twice as large (5 centres, in SiC, AlN, Si₃N₄ and HfO₂), by up to 3% with a higher cutoff and finer grids (9 centres), and by under 1% when relaxed further (10). In the first two of those tests, weaker couplings changed by up to 11% and 6%. All of those were at the Γ point. For five more centres in smaller cells of InGaZnO₄, In₂O₃ and ZnO, three of them at a mean-value point, the higher cutoff and finer grids changed none by over 4%. In narrower gaps the spin reaches further, and the errors are larger: for Se⁺ in Si, in PBEsol, 512 sites on a mesh changed the nearest Si's coupling by about 20%, and a weaker one by over a factor of two. Each PAW file was tested on a few small radicals or free ions, against all-electron X2C in PySCF in the same functional, with the coupling's operator by our own code. Each isotope below has VASP's error in a for the worst test with s-like spin, and for the worst with pure p or d spin, whose a comes from polarisation alone, where there was such a test. Those errors are percentages of the all-electron HSE06 value, and a positive one lies on the side away from zero. With p or d spin, much of r²SCAN's and PBEsol's difference from HSE06 in a is this error in the core's treatment, so b and the atoms' spins compare the functionals more fairly. The field gradients weren't tested in that way. Quadrupole couplings of B, Zn, Ga, Ge and In may be somewhat off. Searching 61 defects again, with three times the random moves, found a lower state at 7 of their 183 stable charges (4%).", "definitions": "Couplings are for H = S·A·I, with the state's whole spin S, and include the sign of the isotope's magnetic moment. The isotropic part a is the contact term. The axial part b is half of the dipolar principal value of largest size, so an axial tensor has a + 2b along its axis and a − b across it. At g = 2, 28.0 MHz splits a line by 1 mT. Vzz is the electric field gradient's principal value of largest size, and η is |Vxx − Vyy|/|Vzz|. In the methods other than HSE06, b and Vzz are from the principal values whose axes lie nearest to HSE06's. An atom's spin is the net spin, in electrons, of all the space that is nearer to it than to any other atom, so a vacancy's is shared among its neighbours. The parts by angular momentum are those within its PAW sphere, which misses much of a diffuse orbital and can take in some of a neighbour's. Places are in Å from the defect's middle. They and the axes are in the Cartesian frame of the primitive cell below. A small v is a vacancy.", "notes": ["The quadrupole coupling of Al may be somewhat too small, through its PAW file."], "structure_in_HSE06": {"in_words": "One Al lies 0.32 Å from a 6-fold site of Ti, with 5 O at 1.77 to 1.92 Å. A 3-fold site of O is empty, 2.24 Å from the Al.", "atoms_as_element_x_y_z_spin": ["Al -0.56 -0.55 0.80 -0.01", "O -1.29 -1.29 2.24 0.00", "O -1.15 -1.17 -0.79 0.00", "O -1.64 0.99 0.66 0.03", "O 0.99 -1.65 0.70 0.04", "O 0.51 0.51 2.01 0.88", "Ti -0.52 -0.53 -2.47 0.00", "Ti 2.18 2.18 -0.80 0.00", "O 2.80 1.03 -2.23 0.00", "O 1.04 2.79 -2.24 0.00", "O 1.04 -1.69 -2.27 0.00", "O -1.68 1.03 -2.28 0.00", "O 2.81 1.05 0.63 0.01", "O 1.05 2.81 0.63 0.01"]}, "spin_on_all_atoms_by_element": {"HSE06": {"Al": -0.01, "O": 1.04, "Ti": -0.04}, "DD-PBE0": {"Al": -0.01, "O": 1.05, "Ti": -0.04}, "r²SCAN": {"Al": -0.01, "O": 1.06, "Ti": -0.05}, "PBEsol": {"Al": -0.01, "O": 1.07, "Ti": -0.07}}, "isotopes": {"²⁷Al": {"I": "5/2", "γ/2π_MHz/T": 11.103, "Q_barn": 0.1466, "natural_abundance_percent": 100.0, "tests_on_radicals": {"with s-like spin": {"all_electron_a_in_HSE06_MHz": 640, "VASP's_error_percent": {"HSE06": -1, "r²SCAN": -5, "PBEsol": 0}}, "with pure p spin": {"all_electron_a_in_HSE06_MHz": -118, "VASP's_error_percent": {"HSE06": 4, "r²SCAN": 11, "PBEsol": -4}}, "VASP's_error_in_b_in_HSE06_percent": 0}}, "¹⁷O": {"I": "5/2", "γ/2π_MHz/T": -5.774, "Q_barn": -0.0256, "natural_abundance_percent": 0.038, "tests_on_radicals": {"with s-like spin": {"all_electron_a_in_HSE06_MHz": -275, "VASP's_error_percent": {"HSE06": 3, "r²SCAN": 15, "PBEsol": 6}}, "with pure p spin": {"all_electron_a_in_HSE06_MHz": -58.8, "VASP's_error_percent": {"HSE06": 5, "r²SCAN": 69, "PBEsol": 19}}, "VASP's_error_in_b_in_HSE06_percent": 2}}, "⁴⁷Ti": {"I": "5/2", "γ/2π_MHz/T": -2.404, "Q_barn": 0.302, "natural_abundance_percent": 7.44, "tests_on_radicals": {"with pure d spin": {"all_electron_a_in_HSE06_MHz": 54.8, "VASP's_error_percent": {"HSE06": 21, "r²SCAN": -7}}, "with s-like spin": {"all_electron_a_in_HSE06_MHz": -40.1, "VASP's_error_percent": {"HSE06": -18, "r²SCAN": 28, "PBEsol": -20}}, "VASP's_error_in_b_in_HSE06_percent": 6}}}, "about_the_shells": "No symmetry was imposed on the runs. The approximate point group has those of the crystal's operations that keep the nearby atoms within 0.07 Å (0.2 Å in a flexible network, if its bonds match), and the main spins and their couplings within 15%, in HSE06 or on a mesh if one was run. Spins and tensors are averaged over it, since the supercell and its k-point often have less symmetry than the defect. Where they split like nuclei by more than that, the group found is too low. A shell is the nuclei of one element that lie about as far from the defect's middle and whose principal values match within about 5% of the largest, by symmetry or by chance. Its values are their mean, and its place, neighbours and axis are those of one of them. Only the defect's own atoms, those with the most spin and the most strongly coupled are given, and none that lies nearly as close to the defect's image in the next cell. The values are for one frozen structure, whose spin can be gathered on fewer atoms than ESR finds. A real centre that hops or tunnels between like distortions shows their average, and one on another of the host's sites may differ.", "approximate_point_group": "C1", "shells": [{"nucleus": "²⁷Al", "count": 1, "role": "the defect's own", "place_Å": "-0.56 -0.55 0.80", "from_the_nearest_atom_with_the_most_spin_Å": 1.92, "neighbours": "5 O at 1.77 to 1.92 Å", "spin_on_each_atom": {"HSE06": -0.009, "DD-PBE0": -0.008, "r²SCAN": -0.009, "PBEsol": -0.007}, "spin_in_its_sphere_in_HSE06": {"s": -0.002, "p": -0.005, "d": -0.002}, "isotropic_a_MHz": {"HSE06": -21.2, "DD-PBE0": -20.4, "r²SCAN": -21.2, "PBEsol": -18.6}, "axial_b_MHz": {"HSE06": 1.19, "DD-PBE0": 1.13, "r²SCAN": 1.01, "PBEsol": 0.82}, "principal_values_in_HSE06_MHz": [-22.6, -22.1, -18.8], "axis_of_b_in_HSE06": "0.42 0.43 0.80", "quadrupole_coupling_eQVzz/h_MHz": {"HSE06": 7.38, "DD-PBE0": 7.12, "r²SCAN": 6.74, "PBEsol": 6.51}, "η_in_HSE06": 0.86}, {"nucleus": "¹⁷O", "count": 1, "role": "the one with the most spin in HSE06", "place_Å": "0.51 0.51 2.01", "neighbours": "1 Al at 1.92 Å and 2 Ti at 2.18 to 2.20 Å", "spin_on_each_atom": {"HSE06": 0.883, "DD-PBE0": 0.825, "r²SCAN": 0.809, "PBEsol": 0.599}, "spin_in_its_sphere_in_HSE06": {"s": 0.013, "p": 0.709}, "isotropic_a_MHz": {"HSE06": -54.2, "DD-PBE0": -43.5, "r²SCAN": -102, "PBEsol": -24.8}, "core's_part_of_a_in_HSE06_MHz": 113, "axial_b_MHz": {"HSE06": -131, "DD-PBE0": -124, "r²SCAN": -122, "PBEsol": -87.4}, "principal_values_in_HSE06_MHz": [-317, 77.6, 76.4], "axis_of_b_in_HSE06": "-0.70 0.72 0.00", "quadrupole_coupling_eQVzz/h_MHz": {"HSE06": -13.9, "DD-PBE0": -12.8, "r²SCAN": -12.5, "PBEsol": -7.76}, "η_in_HSE06": 0.14}, {"nucleus": "¹⁷O", "count": 1, "place_Å": "0.99 -1.65 0.70", "from_the_nearest_atom_with_the_most_spin_Å": 2.57, "neighbours": "2 Ti at 1.89 to 2.07 Å and 1 Al at 1.90 Å", "spin_on_each_atom": {"HSE06": 0.038, "DD-PBE0": 0.048, "r²SCAN": 0.05, "PBEsol": 0.056}, "spin_in_its_sphere_in_HSE06": {"s": 0.001, "p": 0.034}, "isotropic_a_MHz": {"HSE06": -8.62, "DD-PBE0": -7.25, "r²SCAN": -10.1, "PBEsol": -4.13}, "core's_part_of_a_in_HSE06_MHz": 5.57, "axial_b_MHz": {"HSE06": -6.83, "DD-PBE0": -8.35, "r²SCAN": -8.58, "PBEsol": -8.93}, "principal_values_in_HSE06_MHz": [-22.3, -1.95, -1.65], "axis_of_b_in_HSE06": "0.13 0.85 0.52", "quadrupole_coupling_eQVzz/h_MHz": {"HSE06": -2.17, "DD-PBE0": -2.04, "r²SCAN": -1.88, "PBEsol": -1.66}, "η_in_HSE06": 0.83}, {"nucleus": "¹⁷O", "count": 1, "place_Å": "-1.64 0.99 0.66", "from_the_nearest_atom_with_the_most_spin_Å": 2.58, "neighbours": "2 Ti at 1.86 to 2.12 Å and 1 Al at 1.89 Å", "spin_on_each_atom": {"HSE06": 0.029, "DD-PBE0": 0.037, "r²SCAN": 0.038, "PBEsol": 0.044}, "spin_in_its_sphere_in_HSE06": {"s": 0.001, "p": 0.026}, "isotropic_a_MHz": {"HSE06": -8.38, "DD-PBE0": -7.25, "r²SCAN": -9.45, "PBEsol": -4.23}, "core's_part_of_a_in_HSE06_MHz": 4.22, "axial_b_MHz": {"HSE06": -5.34, "DD-PBE0": -6.53, "r²SCAN": -6.83, "PBEsol": -7.16}, "principal_values_in_HSE06_MHz": [-19.1, -3.09, -2.98], "axis_of_b_in_HSE06": "0.83 0.10 0.55", "quadrupole_coupling_eQVzz/h_MHz": {"HSE06": -2.07, "DD-PBE0": -1.91, "r²SCAN": -1.77, "PBEsol": -1.58}, "η_in_HSE06": 0.92}, {"nucleus": "¹⁷O", "count": 2, "place_Å": "1.05 -1.71 3.62", "from_the_nearest_atom_with_the_most_spin_Å": 2.8, "neighbours": "3 Ti at 1.89 to 2.01 Å", "spin_on_each_atom": {"HSE06": 0.017, "DD-PBE0": 0.021, "r²SCAN": 0.023, "PBEsol": 0.027}, "spin_in_its_sphere_in_HSE06": {"s": 0.001, "p": 0.016}, "isotropic_a_MHz": {"HSE06": -4.17, "DD-PBE0": -3.65, "r²SCAN": -5.04, "PBEsol": -2.84}, "core's_part_of_a_in_HSE06_MHz": 2.59, "axial_b_MHz": {"HSE06": -3.3, "DD-PBE0": -3.84, "r²SCAN": -4.04, "PBEsol": -4.45}, "principal_values_in_HSE06_MHz": [-10.8, -0.98, -0.76], "axis_of_b_in_HSE06": "0.13 0.85 -0.50", "quadrupole_coupling_eQVzz/h_MHz": {"HSE06": 1.79, "DD-PBE0": 1.52, "r²SCAN": 1.42, "PBEsol": 0.98}, "η_in_HSE06": 0.81}, {"nucleus": "⁴⁷Ti", "count": 1, "place_Å": "2.07 2.03 2.14", "from_the_nearest_atom_with_the_most_spin_Å": 2.18, "neighbours": "6 O at 1.87 to 2.18 Å", "spin_on_each_atom": {"HSE06": -0.017, "DD-PBE0": -0.018, "r²SCAN": -0.019, "PBEsol": -0.018}, "spin_in_its_sphere_in_HSE06": {"s": -0.001, "p": -0.002, "d": -0.015}, "isotropic_a_MHz": {"HSE06": 2.73, "DD-PBE0": 2.41, "r²SCAN": 3.81, "PBEsol": 1.97}, "core's_part_of_a_in_HSE06_MHz": -0.81, "axial_b_MHz": {"HSE06": -0.13, "DD-PBE0": -0.14, "r²SCAN": -0.19, "PBEsol": -0.14}, "principal_values_in_HSE06_MHz": [2.96, 2.76, 2.46], "axis_of_b_in_HSE06": "0.01 0.02 1.00", "quadrupole_coupling_eQVzz/h_MHz": {"HSE06": -25.3, "DD-PBE0": -23.7, "r²SCAN": -23.5, "PBEsol": -18.8}, "η_in_HSE06": 0.74}, {"nucleus": "⁴⁷Ti", "count": 1, "place_Å": "-0.47 -0.42 3.75", "from_the_nearest_atom_with_the_most_spin_Å": 2.2, "neighbours": "6 O at 1.80 to 2.20 Å", "spin_on_each_atom": {"HSE06": -0.012, "DD-PBE0": -0.013, "r²SCAN": -0.013, "PBEsol": -0.012}, "spin_in_its_sphere_in_HSE06": {"s": -0.001, "p": -0.002, "d": -0.01}, "isotropic_a_MHz": {"HSE06": 2.38, "DD-PBE0": 2.13, "r²SCAN": 3.07, "PBEsol": 1.75}, "core's_part_of_a_in_HSE06_MHz": -0.57, "axial_b_MHz": {"HSE06": 0.17, "DD-PBE0": 0.15, "r²SCAN": 0.22, "PBEsol": 0.13}, "principal_values_in_HSE06_MHz": [2.73, 2.34, 2.08], "axis_of_b_in_HSE06": "0.53 0.63 -0.56", "quadrupole_coupling_eQVzz/h_MHz": {"HSE06": 21.0, "DD-PBE0": 19.4, "r²SCAN": 19.4, "PBEsol": 14.8}, "η_in_HSE06": 0.87}, {"nucleus": "⁴⁷Ti", "count": 1, "place_Å": "-2.55 1.86 -0.71", "from_the_nearest_atom_with_the_most_spin_Å": 4.31, "neighbours": "6 O at 1.86 to 2.08 Å", "spin_on_each_atom": {"HSE06": 0.002, "DD-PBE0": 0.002, "r²SCAN": 0.001, "PBEsol": 0.001}, "spin_in_its_sphere_in_HSE06": {"p": 0.001, "d": 0.001}, "isotropic_a_MHz": {"HSE06": -1.27, "DD-PBE0": -1.5, "r²SCAN": -1.83, "PBEsol": -1.43}, "core's_part_of_a_in_HSE06_MHz": 0.05, "axial_b_MHz": {"HSE06": -0.23, "DD-PBE0": -0.27, "r²SCAN": -0.27, "PBEsol": -0.27}, "principal_values_in_HSE06_MHz": [-1.72, -1.07, -1.02], "axis_of_b_in_HSE06": "0.40 -0.63 0.66", "quadrupole_coupling_eQVzz/h_MHz": {"HSE06": -15.1, "DD-PBE0": -14.6, "r²SCAN": -14.6, "PBEsol": -13.3}, "η_in_HSE06": 0.4}], "agreement_between_methods": {"about": "Each is against HSE06. The overlap is 1 − Σ|s − s′|/Σ(|s| + |s′|) over all atoms, and is 1 where their spins are the same. The counts and the mean are over the shells above that have a principal value of 5 MHz or more in HSE06, and the mean is of the changes' sizes, in the principal value whose axis lies nearest to that of HSE06's largest.", "DD-PBE0": {"overlap_of_the_atoms'_spins": 0.94, "shells_with_the_same_sign_of_a": "5 of 5", "same_strongest_shell": true, "mean_change_in_the_largest_principal_value_percent": 6}, "r²SCAN": {"overlap_of_the_atoms'_spins": 0.92, "shells_with_the_same_sign_of_a": "5 of 5", "same_strongest_shell": true, "mean_change_in_the_largest_principal_value_percent": 15}, "PBEsol": {"overlap_of_the_atoms'_spins": 0.72, "shells_with_the_same_sign_of_a": "5 of 5", "same_strongest_shell": true, "mean_change_in_the_largest_principal_value_percent": 12}}, "host_crystal": {"space_group": "P4_2/mnm", "primitive_cell_Å": ["0.0000 0.0000 2.9532", "4.5962 0.0000 0.0000", "0.0000 4.5962 0.0000"], "supercell_matrix": [[3, 0, 2], [-3, 2, 0], [-3, 0, 2]], "nearest_image_Å": 12.8}, "run_times": ["a rough start in PBEsol or PBEsol+U, an HSE06 relaxation, and the couplings in HSE06 and then in the three other methods, in VASP (143 atoms): 7,233 s on 16 vCPUs (Intel Xeon)."]}